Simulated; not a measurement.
{"material": "amorphous Ta₀.₉Y₀.₁O₂.₄ on monolayer WS₂", "family": "amorphous insulators on monolayer channels", "design": {"channel": "WS2", "host": "Ta", "guest": "Y", "share": 0.1, "nitrogen": 0}, "what": "one periodic stack of amorphous Ta₀.₉Y₀.₁O₂.₄ and monolayer WS₂, with two interfaces", "formula": "Ta29W12Y3H8O81S24", "method": "A stack is periodic, with one perfect trigonal prismatic sheet of 12 formula units between the two faces of a film of the insulator. The film was melted and quenched alone by the learned potential PET-MAD, with every mass set to 25 u, and four hydrogens on each face, which extra anions balance (two H₂O in an oxide). Restraints kept it within 21 Å, the anions apart, and each hydrogen on an anion near its face. That potential, with D3's dispersion, laid the sheet on the film and set the stack's height. Then r²SCAN+rVV10 relaxed its atoms for up to about eight steps at Γ, and r²SCAN at one other k-point lined up the sheet and the film's middle by the potentials at their atoms. The insulator's edges are medians over 6 cells of the glass alone, which PET-MAD quenched and r²SCAN relaxed. They are from PBE0 with 1/ε∞ of exact exchange, in one snapshot of PET-MAD's zero-point and 300 K vibrations. The sheet is cut from the 2H crystal, as r²SCAN+rVV10 relaxes that. Its edges are the free sheet's in HSE06, each moved as spin–orbit coupling moves r²SCAN's. The code is our DFT code, but for the crystal, the spin–orbit shifts and the glass's ε∞, which are VASP's.", "check_against_measurements": {"summary": "This method failed its check, against 20 barriers for holes by photoemission on MoS₂ and WS₂ of one or more layers. A change of insulator was 1.31 eV off (root mean square), where 0.5 was allowed and predicting no change gives 1.28. The values were 1.0 eV off, and the worst, one each of TiO₂ and ZnO, 2.5 eV. Three changes of channel on silica were 0.95 eV off, against 0.57. Six conduction edges by internal photoemission were from 0.4 eV too low to 1.4 eV too high. These figures are from before hydrogen was tethered to the anions in the melt. The channel's gap, which the barrier for electrons subtracts, is unchecked, as are the density, the permittivity and the bonds.", "properties": {}}, "caveats": ["The barriers rest on the dipoles of the film's faces, which the potential and the assumed amount of hydrogen set, and the standard errors leave that out. The potential feels no long-range field, and nothing keeps a film unpolarised. So a stack's barriers are for the film's middle, between faces whose own can differ by 2 eV. An insulator that is grown on a sheet may meet it quite differently, and its screening of the sheet's gap isn't included.", "A stack has a gap if r²SCAN gives it over 0.3 eV at its one k-point. The others are averaged in, and the mean is unsound if they are the majority.", "By our own rule, a cell is partly crystallised if its cations' strongest Bragg peak is over half a perfect crystal's. Glassy ones have 0.15 to 0.4 of it, and some lie between.", "The hybrid's gaps of these glasses can miss those of real films by about 2 eV either way. Silica's is 9.9 eV against a measured 8.9 (Afanas'ev and Stesmans, 2000).", "The quick quench leaves defects in some films, such as molecules of water, or silicon with under four anions."], "this_stack": {"electron_barrier_ev": 1.134, "hole_barrier_ev": 2.343, "r2scan_gap_at_one_k_point_ev": 2.281}, "mean_of_all_stacks": {"electron_barrier_ev": 0.688, "hole_barrier_ev": 2.789, "percent_with_a_gap": 100.0}, "partly_crystallised": false, "strongest_bragg_peak_of_the_cations": 0.249, "closest_pair_across_without_hydrogen": {"atoms": "S–O", "angstrom": 2.83}, "hydrogens_on_no_anion": 0, "oxygens_with_two_or_more_hydrogens": 1, "quench_ps": 14.4, "structure_from_learned_potential": {"lattice_angstrom": [[10.97, 0.0, 0.0], [-5.485, 9.5, 0.0], [0.0, 0.0, 27.173]], "sites_fractional": [["W", 0.1575, 0.6735, 0.0552], ["S", 0.8251, 0.3399, 0.9974], ["S", 0.8228, 0.3398, 0.1121], ["W", 0.3242, 0.0072, 0.0554], ["S", 0.991, 0.6742, 0.9978], ["S", 0.9901, 0.6721, 0.1124], ["W", 0.1577, 0.1741, 0.056], ["S", 0.8246, 0.8402, 0.9984], ["S", 0.8242, 0.8404, 0.1133], ["W", 0.3249, 0.5071, 0.0555], ["S", 0.992, 0.174, 0.9988], ["S", 0.9906, 0.1741, 0.1133], ["W", 0.4914, 0.8408, 0.0555], ["S", 0.1575, 0.5064, 0.9979], ["S", 0.1579, 0.5076, 0.1125], ["W", 0.4909, 0.3401, 0.0552], ["S", 0.1558, 0.0069, 0.9986], ["S", 0.1576, 0.0068, 0.113], ["W", 0.6575, 0.6734, 0.0556], ["S", 0.3233, 0.3395, 0.9981], ["S", 0.3248, 0.3406, 0.113], ["W", 0.8242, 0.0068, 0.0557], ["S", 0.4915, 0.6741, 0.998], ["S", 0.4911, 0.6743, 0.113], ["W", 0.6569, 0.173, 0.0549], ["S", 0.3244, 0.8402, 0.9981], ["S", 0.3238, 0.8407, 0.1127], ["W", 0.8237, 0.5062, 0.0549], ["S", 0.4902, 0.1732, 0.9975], ["S", 0.4909, 0.1736, 0.1126], ["W", 0.9903, 0.8397, 0.0557], ["S", 0.6577, 0.5073, 0.9977], ["S", 0.658, 0.5065, 0.1127], ["W", 0.9908, 0.3402, 0.0554], ["S", 0.6584, 0.0067, 0.9979], ["S", 0.6578, 0.0079, 0.1129], ["Ta", 0.6901, 0.7971, 0.4998], ["O", 0.6889, 0.9614, 0.5149], ["Ta", 0.9777, 0.7774, 0.8264], ["Ta", 0.9607, 0.4361, 0.8206], ["O", 0.1124, 0.5201, 0.8668], ["O", 0.3583, 0.8366, 0.4041], ["Ta", 0.3496, 0.8111, 0.3378], ["O", 0.8836, 0.3492, 0.6779], ["O", 0.5904, 0.0366, 0.8607], ["O", 0.2858, 0.4906, 0.4944], ["O", 0.4662, 0.2265, 0.8222], ["O", 0.2693, 0.8389, 0.2781], ["Ta", 0.7587, 0.1599, 0.6623], ["Ta", 0.2587, 0.4564, 0.355], ["O", 0.5375, 0.9632, 0.3223], ["O", 0.0437, 0.8387, 0.2169], ["O", 0.9403, 0.2016, 0.465], ["O", 0.916, 0.5837, 0.8356], ["Ta", 0.8314, 0.1604, 0.5272], ["O", 0.7423, 0.458, 0.5137], ["O", 0.698, 0.2023, 0.5011], ["O", 0.5898, 0.5997, 0.5204], ["O", 0.542, 0.683, 0.6289], ["Ta", 0.0774, 0.7954, 0.2806], ["O", 0.1445, 0.5035, 0.4014], ["O", 0.6242, 0.2179, 0.683], ["O", 0.8913, 0.4151, 0.4416], ["O", 0.7912, 0.809, 0.5634], ["O", 0.8555, 0.7968, 0.7803], ["O", 0.1584, 0.8643, 0.8052], ["O", 0.1759, 0.0132, 0.2982], ["Ta", 0.7302, 0.0412, 0.3141], ["Y", 0.3901, 0.9845, 0.8228], ["O", 0.6589, 0.8343, 0.8461], ["O", 0.0671, 0.6535, 0.4651], ["Ta", 0.9515, 0.296, 0.4087], ["O", 0.3585, 0.6486, 0.3285], ["Ta", 0.7614, 0.0482, 0.8542], ["Ta", 0.855, 0.944, 0.7416], ["O", 0.8182, 0.8303, 0.4499], ["O", 0.9888, 0.6388, 0.5703], ["O", 0.1556, 0.9653, 0.5499], ["O", 0.802, 0.3835, 0.7685], ["Ta", 0.4465, 0.5093, 0.4705], ["O", 0.0918, 0.0873, 0.6319], ["O", 0.7027, 0.522, 0.6413], ["O", 0.9737, 0.3845, 0.2098], ["O", 0.7962, 0.2196, 0.2831], ["O", 0.2718, 0.9694, 0.8969], ["O", 0.3092, 0.8166, 0.5293], ["O", 0.2182, 0.3402, 0.6742], ["O", 0.1898, 0.8527, 0.6623], ["O", 0.0777, 0.4584, 0.769], ["O", 0.5833, 0.9684, 0.6708], ["O", 0.9798, 0.1141, 0.2909], ["O", 0.4727, 0.3497, 0.4668], ["O", 0.4833, 0.5253, 0.8218], ["Ta", 0.3432, 0.9921, 0.5466], ["O", 0.1205, 0.574, 0.6416], ["O", 0.4288, 0.9978, 0.6058], ["O", 0.9352, 0.8025, 0.6279], ["O", 0.3405, 0.1265, 0.6767], ["O", 0.8659, 0.2565, 0.8502], ["O", 0.981, 0.5952, 0.2687], ["O", 0.9174, 0.433, 0.3507], ["O", 0.0481, 0.0247, 0.7277], ["O", 0.5964, 0.4272, 0.7368], ["O", 0.8593, 0.0541, 0.7946], ["O", 0.9196, 0.601, 0.6967], ["O", 0.4021, 0.4973, 0.4], ["Y", 0.2016, 0.5125, 0.7033], ["O", 0.4213, 0.9959, 0.7446], ["O", 0.1277, 0.7275, 0.3529], ["Ta", 0.3914, 0.9735, 0.6784], ["Ta", 0.9321, 0.5187, 0.5157], ["O", 0.7334, 0.9457, 0.2545], ["O", 0.7512, 0.8895, 0.352], ["Ta", 0.0393, 0.6815, 0.6417], ["Ta", 0.5298, 0.7717, 0.6888], ["Y", 0.2983, 0.6973, 0.4671], ["O", 0.8522, 0.0792, 0.6936], ["O", 0.0972, 0.2657, 0.3773], ["Ta", 0.7243, 0.6919, 0.6272], ["Ta", 0.1338, 0.1339, 0.3297], ["O", 0.8524, 0.027, 0.9098], ["O", 0.8056, 0.1468, 0.3749], ["O", 0.5204, 0.7205, 0.4594], ["O", 0.7434, 0.7946, 0.6867], ["O", 0.7809, 0.1532, 0.5952], ["O", 0.3791, 0.7505, 0.8207], ["O", 0.9566, 0.3748, 0.5375], ["Ta", 0.5153, 0.7127, 0.804], ["Ta", 0.0048, 0.9668, 0.5817], ["O", 0.429, 0.0765, 0.4852], ["Ta", 0.9572, 0.4105, 0.2777], ["Ta", 0.8735, 0.8383, 0.3795], ["Ta", 0.9899, 0.5896, 0.3968], ["Ta", 0.7542, 0.4126, 0.7074], ["Ta", 0.5628, 0.2689, 0.5045], ["O", 0.2929, 0.3145, 0.321], ["O", 0.6296, 0.8561, 0.7526], ["Ta", 0.2048, 0.173, 0.6931], ["O", 0.8634, 0.6548, 0.3972], ["O", 0.4341, 0.6137, 0.7335], ["O", 0.9257, 0.7972, 0.3167], ["O", 0.2868, 0.2649, 0.7575], ["Ta", 0.4618, 0.3631, 0.7867], ["O", 0.9577, 0.0816, 0.5459], ["O", 0.4719, 0.2227, 0.562], ["O", 0.0464, 0.0051, 0.3851], ["O", 0.9874, 0.8651, 0.8837], ["O", 0.1243, 0.4296, 0.2977], ["O", 0.3537, 0.7619, 0.6858], ["H", 0.0082, 0.7779, 0.1885], ["H", 0.0405, 0.433, 0.1837], ["H", 0.943, 0.0554, 0.2617], ["H", 0.7121, 0.8495, 0.2535], ["H", 0.2934, 0.9438, 0.9283], ["H", 0.2042, 0.5969, 0.8575], ["H", 0.8998, 0.9717, 0.9052], ["H", 0.1691, 0.9355, 0.8964]]}, "structure_after_r2scan": {"lattice_angstrom": [[10.97, 0.0, 0.0], [-5.485, 9.5, 0.0], [0.0, 0.0, 27.173]], "sites_fractional": [["W", 0.1391, 0.6802, 0.051], ["S", 0.8062, 0.3467, 0.993], ["S", 0.8037, 0.3456, 0.1087], ["W", 0.3051, 0.0127, 0.0503], ["S", 0.972, 0.6799, 0.9933], ["S", 0.9721, 0.6793, 0.1086], ["W", 0.1389, 0.1807, 0.0514], ["S", 0.8045, 0.8447, 0.9944], ["S", 0.8058, 0.8466, 0.1093], ["W", 0.3063, 0.5133, 0.0512], ["S", 0.9727, 0.1814, 0.994], ["S", 0.9722, 0.1799, 0.1093], ["W", 0.4725, 0.8465, 0.0508], ["S", 0.1389, 0.5128, 0.9937], ["S", 0.1398, 0.5141, 0.1086], ["W", 0.4721, 0.3465, 0.0509], ["S", 0.1369, 0.0138, 0.9935], ["S", 0.1401, 0.0139, 0.1086], ["W", 0.6386, 0.6792, 0.0516], ["S", 0.3054, 0.3466, 0.9932], ["S", 0.3063, 0.3467, 0.109], ["W", 0.8059, 0.0133, 0.0513], ["S", 0.4728, 0.6794, 0.9933], ["S", 0.4723, 0.6805, 0.109], ["W", 0.6388, 0.1793, 0.0506], ["S", 0.3048, 0.8444, 0.9928], ["S", 0.306, 0.8475, 0.1085], ["W", 0.805, 0.5127, 0.051], ["S", 0.4729, 0.1809, 0.9929], ["S", 0.4716, 0.1787, 0.1082], ["W", 0.9722, 0.8464, 0.0512], ["S", 0.639, 0.5136, 0.9933], ["S", 0.6385, 0.5121, 0.109], ["W", 0.9719, 0.3466, 0.0515], ["S", 0.64, 0.0128, 0.9929], ["S", 0.6386, 0.0131, 0.1086], ["Ta", 0.6986, 0.8113, 0.4993], ["O", 0.7023, 0.9764, 0.5151], ["Ta", 0.9924, 0.7652, 0.8301], ["Ta", 0.9873, 0.4281, 0.8302], ["O", 0.1435, 0.5086, 0.8741], ["O", 0.3623, 0.8492, 0.4022], ["Ta", 0.3531, 0.816, 0.3365], ["O", 0.8943, 0.3149, 0.6931], ["O", 0.6131, 0.034, 0.8588], ["O", 0.2883, 0.5049, 0.4974], ["O", 0.4797, 0.218, 0.8262], ["O", 0.2717, 0.846, 0.2778], ["Ta", 0.7547, 0.1375, 0.6664], ["Ta", 0.2618, 0.4606, 0.3564], ["O", 0.5424, 0.9646, 0.3208], ["O", 0.0416, 0.8332, 0.2153], ["O", 0.9401, 0.2081, 0.4664], ["O", 0.9396, 0.5744, 0.8433], ["Ta", 0.8416, 0.1764, 0.5315], ["O", 0.7468, 0.4688, 0.5129], ["O", 0.7001, 0.2095, 0.506], ["O", 0.5952, 0.6176, 0.5239], ["O", 0.5454, 0.6717, 0.6281], ["Ta", 0.0777, 0.7966, 0.2791], ["O", 0.146, 0.507, 0.4021], ["O", 0.6352, 0.2057, 0.6933], ["O", 0.8944, 0.421, 0.4418], ["O", 0.8063, 0.8292, 0.5618], ["O", 0.8747, 0.7894, 0.7822], ["O", 0.1716, 0.8517, 0.8087], ["O", 0.1747, 0.0182, 0.2961], ["Ta", 0.7358, 0.0444, 0.3136], ["Y", 0.4048, 0.9758, 0.8246], ["O", 0.6713, 0.822, 0.8436], ["O", 0.071, 0.6621, 0.4624], ["Ta", 0.9523, 0.2987, 0.4091], ["O", 0.363, 0.6529, 0.33], ["Ta", 0.7794, 0.0361, 0.8531], ["Ta", 0.8523, 0.9179, 0.7405], ["O", 0.8269, 0.8379, 0.4502], ["O", 0.9991, 0.6529, 0.5671], ["O", 0.1599, 0.9717, 0.5462], ["O", 0.8046, 0.3524, 0.7864], ["Ta", 0.4482, 0.5201, 0.4747], ["O", 0.1332, 0.1078, 0.6289], ["O", 0.7706, 0.5613, 0.6247], ["O", 0.9842, 0.3917, 0.2103], ["O", 0.7985, 0.2213, 0.2825], ["O", 0.2893, 0.9856, 0.8965], ["O", 0.3184, 0.8266, 0.526], ["O", 0.2213, 0.3327, 0.6819], ["O", 0.162, 0.8154, 0.6676], ["O", 0.0894, 0.4596, 0.7741], ["O", 0.5715, 0.9477, 0.6717], ["O", 0.9836, 0.1205, 0.2927], ["O", 0.4697, 0.359, 0.475], ["O", 0.491, 0.5153, 0.8229], ["Ta", 0.3454, 0.9962, 0.5473], ["O", 0.0776, 0.5442, 0.6405], ["O", 0.4077, 0.9803, 0.6092], ["O", 0.947, 0.832, 0.6307], ["O", 0.3375, 0.0992, 0.6833], ["O", 0.8999, 0.2437, 0.8557], ["O", 0.9808, 0.5956, 0.2698], ["O", 0.9186, 0.4318, 0.3509], ["O", 0.0478, 0.0152, 0.725], ["O", 0.6118, 0.4148, 0.741], ["O", 0.8585, 0.0422, 0.7892], ["O", 0.9043, 0.5695, 0.7043], ["O", 0.4004, 0.5014, 0.4041], ["Y", 0.1788, 0.4943, 0.7012], ["O", 0.4094, 0.9529, 0.7455], ["O", 0.13, 0.7289, 0.3521], ["Ta", 0.3651, 0.9324, 0.6801], ["Ta", 0.9372, 0.5305, 0.5142], ["O", 0.7412, 0.9465, 0.2555], ["O", 0.7574, 0.8935, 0.3527], ["Ta", 0.0005, 0.6542, 0.6428], ["Ta", 0.5235, 0.7506, 0.6886], ["Y", 0.3021, 0.706, 0.4643], ["O", 0.842, 0.0379, 0.6859], ["O", 0.0989, 0.2698, 0.3782], ["Ta", 0.7379, 0.7059, 0.6222], ["Ta", 0.1392, 0.1378, 0.3307], ["O", 0.8696, 0.0085, 0.9076], ["O", 0.8076, 0.1482, 0.3751], ["O", 0.5264, 0.7305, 0.4597], ["O", 0.7348, 0.7629, 0.6897], ["O", 0.78, 0.163, 0.5989], ["O", 0.39, 0.7441, 0.8262], ["O", 0.9619, 0.3872, 0.538], ["Ta", 0.5188, 0.701, 0.8045], ["Ta", 0.0217, 0.9854, 0.5829], ["O", 0.4316, 0.0904, 0.4862], ["Ta", 0.9604, 0.4117, 0.2774], ["Ta", 0.8794, 0.8425, 0.3796], ["Ta", 0.9899, 0.5915, 0.3953], ["Ta", 0.7687, 0.3822, 0.7248], ["Ta", 0.5669, 0.2764, 0.5089], ["O", 0.2982, 0.32, 0.3238], ["O", 0.6296, 0.8391, 0.7514], ["Ta", 0.2125, 0.1639, 0.6973], ["O", 0.8618, 0.6553, 0.3957], ["O", 0.4251, 0.6021, 0.7353], ["O", 0.9315, 0.8024, 0.3164], ["O", 0.2983, 0.2477, 0.7614], ["Ta", 0.4729, 0.352, 0.79], ["O", 0.9688, 0.1051, 0.5518], ["O", 0.4831, 0.222, 0.5674], ["O", 0.0545, 0.0079, 0.3857], ["O", 0.005, 0.8572, 0.8865], ["O", 0.1279, 0.4348, 0.2993], ["O", 0.34, 0.7299, 0.679], ["H", 0.0187, 0.7854, 0.1838], ["H", 0.0434, 0.4322, 0.1817], ["H", 0.9507, 0.0591, 0.2642], ["H", 0.7202, 0.851, 0.2515], ["H", 0.327, 0.0528, 0.9238], ["H", 0.2307, 0.5912, 0.8638], ["H", 0.9226, 0.9581, 0.9036], ["H", 0.1845, 0.9374, 0.8993]]}, "definitions": "The barrier for holes is the channel's valence edge less the insulator's, and that for electrons is the insulator's conduction edge less the channel's. By our own rule, the glass's valence edge passes over one filled level for every 20 anions, which in oxides usually puts it 0.2 to 0.7 eV under the highest, and with nitrogen can put it further. Its conduction edge passes over up to as many empty levels that are spread over fewer than ten atoms.", "run_times": ["r²SCAN and HSE06 on the channel in our DFT code, 2 runs (3 to 12 atoms): 22 to 28 s each on 16 vCPUs (AMD EPYC, Intel Xeon).", "melt, quench and vibrations of the glass with PET-MAD, 6 runs (102 atoms): 2,096 to 2,597 s each on 4 vCPUs (AMD EPYC).", "r²SCAN relaxation of the glass in our DFT code, 6 runs (102 atoms): 348 to 755 s each on 16 vCPUs (AMD EPYC).", "levels of the glass in our DFT code, once with HSE06 and twice with dielectric-dependent PBE0, 6 runs (102 atoms): 241 to 563 s each on 16 vCPUs (AMD EPYC).", "melt and quench of the film with PET-MAD, 16 runs (121 atoms): 1,140 to 2,093 s each on 4 vCPUs (AMD EPYC, Intel Xeon).", "relaxation of the sheet on the film with PET-MAD and D3, 16 runs (157 atoms): 261 to 845 s each on 4 vCPUs (AMD EPYC, Intel Xeon).", "r²SCAN+rVV10 relaxation of the stack in our DFT code, 16 runs (157 atoms): 61 to 223 s each on 16 vCPUs (AMD EPYC, Intel Xeon)."]}